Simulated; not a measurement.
{"material": "P4/nmm PaAs₂(001) on Fm-3m Co₂MnSi(110)", "family": "joints between two conductors", "design": {"substrate": "Co2MnSi", "film": "PaAs2", "fit": 1}, "method": "One abrupt interface between two stoichiometric slabs in vacuum, at 0 K, with the film strained to the substrate. Indices are on the axes of each space group's standard setting. Each crystal was relaxed beforehand in r²SCAN+rVV10 in VASP. The learned potential PET-MAD ranked its faces and endings, and with D3 chose the arrangement, and but for magnetic metals and some other magnets set the film's thinning and inner displacements and each slab's far face, which DFT holds as they are. r²SCAN+rVV10 in our DFT code (PAW, 480 eV, dipole correction) relaxed up to 6 Å on each side of the interface, and the same atoms of each slab alone, for up to three pairs of endings. The values are those of the pair with the highest work of separation less the cost of its two cuts, which is the potential's less what the bare slabs gain in DFT.", "check_against_measurements": {"summary": "The works were compared with published values for 30 pairs. The 6 pairs of solid elements, whose values rest on estimated surface energies, were 0.27 J/m² off (root mean square), but the 24 of a metal on a carbide, nitride or boride, mostly measured as liquid drops and then raised by 28% (the median by which the solid metals' calculated surface energies exceed their liquids' measured surface tensions), were 1.3 J/m² too high on average, and their differences hardly beat predicting none (1.15 against 1.26 J/m²). The work functions of 41 faces, nearly all of elements, were 0.31 eV off, and 0.11 eV too low on average. Works between other compounds, and the distance, are unchecked. About a fifth of the library was added after this comparison: most of its magnets, ordered alloys and semimetals, every crystal of over 24 atoms, and those with Pr, Nd or a noble gas.", "properties": {"work of separation": {"bar": "missed, with an error in a change of 1.18 J/m², against a bar of 0.45 and 1.44 for predicting no change", "least_change_taken_as_resolved": "1.45 J/m²"}, "contact potential": {"bar": "missed, with an error in a change of 0.41 eV, against a bar of 0.30 and 0.82 for predicting no change", "least_change_taken_as_resolved": "0.45 eV"}}}, "warnings": ["Nothing tests how far the two crystals would react in time, or whether this interface could be grown. Other faces, endings or oxygen contents can give very different values."], "caution": "Some of these results are doubtful; see the notes after them.", "substrate": {"formula": "Co2MnSi", "space_group": "Fm-3m", "lattice_lengths_A": [5.573, 5.573, 5.573], "face": "(110)", "cells_in_the_ending": 1, "outer_planes_before_relaxing": "Co₂MnSi, Co₂MnSi at 2.0 Å", "on_the_relaxed_bare_face": "each element's outermost atom lies at a depth of 0.0 Å for Mn, 0.1 Å for Co and 0.2 Å for Si", "bare_work_function_eV": 4.8}, "film": {"formula": "PaAs2", "space_group": "P4/nmm", "lattice_lengths_A": [3.998, 3.998, 8.139], "face": "(001)", "cells_in_the_ending": 1, "outer_planes_before_relaxing": "As, Pa at 0.7 Å, As₂ at 2.9 Å", "on_the_relaxed_bare_face": "each element's outermost atom lies at a depth of 0.0 Å for As and 0.8 Å for Pa", "note": "The lattice lengths are the unstrained crystal's, and the bare levels the strained film's.", "bare_work_function_eV": 4.71}, "fit": "4 cells of PaAs₂(001) on 3 of Co₂MnSi(110), with [110] along [001], in 65.9 Å² and 120 atoms; the film is strained by +4.5% and −1.4% in the plane and −0.9% along its normal", "values": {"work_of_separation_J_per_m2": 2.43, "shortest_distance_across_A": 2.3, "contact_potential_eV": -0.09}, "standard_errors": {}, "definitions": {"work_of_separation_J_per_m2": "The energy to part the interface into two relaxed slabs, with the film still strained.", "shortest_distance_across_A": "The shortest distance between an atom of the substrate and one of the film.", "contact_potential_eV": "The film's work function less the substrate's, on the bare faces that join."}, "search": ["the learned potential PET-MAD, with D3's dispersion, relaxed 32 placings, and has a work of separation of 2.51 J/m² for this one", "Co₂MnSi ends, before relaxing and in one cell of its face, in Co₂MnSi, Co₂MnSi at 2.0 Å", "PaAs₂ ends, before relaxing and in one cell of its face, in As, Pa at 0.7 Å, As₂ at 2.9 Å", "the potential has no spin, and was given Ni in place of Co", "in the search, ferromagnetic Co₂MnSi kept its bulk's structure throughout"], "other_endings": [], "bonding": "shortest distance across 2.30 Å (As–Co, the film's atom first); contacts within 1.17 times their covalent radii and 0.7 Å of both atoms' shortest: As–Co 6.1 per nm² at 2.30–2.48 Å, As–Mn 6.1 per nm² at 2.52–2.80 Å, Pa–Co 6.1 per nm² at 2.70–3.12 Å, Pa–Mn 6.1 per nm² at 3.08–3.27 Å, Pa–Si 4.6 per nm² at 3.21–3.41 Å", "structure": {"cell_A": [[0.0, 5.573, 0.0], [-11.822, 0.0, 0.0], [0.0, 0.0, 40.32]], "symbols": "Co Co Mn Si Co Co Mn Si Co Co Mn Si Co Co Mn Si Co Co Mn Si Co Co Mn Si Co Co Mn Si Co Co Mn Si Co Co Mn Si Co Co Mn Si Co Co Mn Si Co Co Mn Si Co Co Mn Si Co Co Mn Si Co Co Mn Si Co Co Mn Si Co Co Mn Si Co Co Mn Si As Pa As As Pa As As Pa As As Pa As As Pa As As Pa As As Pa As As Pa As As Pa As As Pa As As Pa As As Pa As As Pa As As Pa As As Pa As As Pa As", "substrate_atoms": 72, "positions_from_the_learned_potential_A": [[-7.88, 4.18, 7.3], [-7.88, 1.39, 7.3], [-5.91, 2.79, 7.3], [-5.91, 0.0, 7.3], [-5.91, 1.39, 9.27], [-5.91, 4.18, 9.27], [-7.88, 0.0, 9.27], [-7.88, 2.79, 9.27], [-7.88, 4.18, 11.24], [-7.88, 1.39, 11.24], [-5.91, 2.79, 11.24], [-5.91, 0.0, 11.24], [-5.91, 1.39, 13.21], [-5.91, 4.18, 13.21], [-7.88, 0.0, 13.21], [-7.88, 2.79, 13.21], [-7.88, 4.18, 15.18], [-7.88, 1.39, 15.18], [-5.91, 2.79, 15.18], [-5.91, 0.0, 15.18], [-5.91, 1.39, 17.15], [-5.91, 4.18, 17.15], [-7.88, 0.0, 17.15], [-7.88, 2.79, 17.15], [-3.94, 4.18, 7.3], [-3.94, 1.39, 7.3], [-1.97, 2.79, 7.3], [-1.97, 0.0, 7.3], [-1.97, 1.39, 9.27], [-1.97, 4.18, 9.27], [-3.94, 0.0, 9.27], [-3.94, 2.79, 9.27], [-3.94, 4.18, 11.24], [-3.94, 1.39, 11.24], [-1.97, 2.79, 11.24], [-1.97, 0.0, 11.24], [-1.97, 1.39, 13.21], [-1.97, 4.18, 13.21], [-3.94, 0.0, 13.21], [-3.94, 2.79, 13.21], [-3.94, 4.18, 15.18], [-3.94, 1.39, 15.18], [-1.97, 2.79, 15.18], [-1.97, 0.0, 15.18], [-1.97, 1.39, 17.15], [-1.97, 4.18, 17.15], [-3.94, 0.0, 17.15], [-3.94, 2.79, 17.15], [0.0, 4.18, 7.3], [0.0, 1.39, 7.3], [-9.85, 2.79, 7.3], [-9.85, 0.0, 7.3], [-9.85, 1.39, 9.27], [-9.85, 4.18, 9.27], [0.0, 0.0, 9.27], [0.0, 2.79, 9.27], [0.0, 4.18, 11.24], [0.0, 1.39, 11.24], [-9.85, 2.79, 11.24], [-9.85, 0.0, 11.24], [-9.85, 1.39, 13.21], [-9.85, 4.18, 13.21], [0.0, 0.0, 13.21], [0.0, 2.79, 13.21], [0.0, 4.18, 15.18], [0.0, 1.39, 15.18], [-9.85, 2.79, 15.18], [-9.85, 0.0, 15.18], [-9.85, 1.39, 17.15], [-9.85, 4.18, 17.15], [0.0, 0.0, 17.15], [0.0, 2.79, 17.15], [-6.43, 4.18, 33.02], [-3.47, 4.18, 32.27], [-4.95, 2.77, 30.09], [-4.95, 5.56, 30.09], [-6.42, 4.18, 27.85], [-3.47, 4.18, 27.18], [-6.42, 4.17, 24.93], [-3.47, 4.17, 24.26], [-4.94, 2.77, 22.03], [-4.96, 5.5, 22.03], [-6.4, 4.11, 19.77], [-3.37, 4.19, 19.13], [-0.52, 4.18, 33.02], [-9.38, 4.18, 32.27], [-10.86, 2.77, 30.09], [-10.86, 5.56, 30.09], [-0.51, 4.18, 27.85], [-9.38, 4.18, 27.18], [-0.51, 4.17, 24.93], [-9.38, 4.17, 24.26], [-10.87, 2.77, 22.04], [-10.84, 0.02, 22.04], [-0.41, 4.25, 19.78], [-9.25, 4.32, 19.32], [-9.38, 1.39, 33.02], [-6.43, 1.39, 32.27], [-7.9, 5.55, 30.09], [-7.9, 2.77, 30.09], [-9.38, 1.39, 27.85], [-6.42, 1.39, 27.18], [-9.38, 1.39, 24.93], [-6.42, 1.38, 24.26], [-7.91, 5.55, 22.04], [-7.91, 2.76, 22.05], [-9.41, 1.49, 19.77], [-6.57, 1.27, 19.3], [-3.47, 1.39, 33.02], [-0.52, 1.39, 32.27], [-1.99, 5.55, 30.09], [-1.99, 2.77, 30.09], [-3.47, 1.39, 27.85], [-0.51, 1.39, 27.18], [-3.47, 1.39, 24.93], [-0.51, 1.38, 24.26], [-1.99, 5.55, 22.02], [-1.99, 2.76, 22.01], [-3.56, 1.34, 19.78], [-0.61, 1.4, 19.14]], "relaxed_positions_A": [[-7.88, 4.18, 7.3], [-7.88, 1.39, 7.3], [-5.91, 2.79, 7.3], [-5.91, 0.0, 7.3], [-5.91, 1.39, 9.27], [-5.91, 4.18, 9.27], [-7.88, 0.0, 9.27], [-7.88, 2.79, 9.27], [-7.88, 4.18, 11.24], [-7.88, 1.39, 11.24], [-5.91, 2.79, 11.24], [-5.91, 0.0, 11.24], [-5.91, 1.38, 13.21], [-5.92, 4.18, 13.21], [-7.88, 0.0, 13.21], [-7.88, 2.79, 13.22], [-7.87, 4.21, 15.21], [-7.88, 1.37, 15.21], [-5.91, 2.78, 15.16], [-5.91, 0.0, 15.21], [-5.86, 1.45, 17.15], [-5.92, 4.13, 17.15], [-7.88, -0.0, 17.32], [-7.88, 2.79, 17.07], [-3.94, 4.18, 7.3], [-3.94, 1.39, 7.3], [-1.97, 2.79, 7.3], [-1.97, 0.0, 7.3], [-1.97, 1.39, 9.27], [-1.97, 4.18, 9.27], [-3.94, 0.0, 9.27], [-3.94, 2.79, 9.27], [-3.94, 4.18, 11.24], [-3.94, 1.39, 11.24], [-1.97, 2.79, 11.24], [-1.97, 0.0, 11.24], [-1.97, 1.39, 13.22], [-1.97, 4.18, 13.22], [-3.94, -0.01, 13.2], [-3.94, 2.79, 13.2], [-3.94, 4.19, 15.18], [-3.93, 1.36, 15.16], [-1.97, 2.79, 15.18], [-1.97, -0.0, 15.23], [-1.97, 1.43, 17.2], [-1.97, 4.14, 17.21], [-3.94, 0.02, 17.18], [-3.93, 2.74, 17.0], [0.0, 4.18, 7.3], [0.0, 1.39, 7.3], [-9.85, 2.79, 7.3], [-9.85, 0.0, 7.3], [-9.85, 1.39, 9.27], [-9.85, 4.18, 9.27], [0.0, 0.0, 9.27], [0.0, 2.79, 9.27], [0.0, 4.18, 11.24], [0.0, 1.39, 11.24], [-9.85, 2.79, 11.24], [-9.85, 0.0, 11.24], [-9.85, 1.39, 13.21], [-9.85, 4.19, 13.21], [-0.0, 0.01, 13.2], [-0.0, 2.79, 13.2], [-0.0, 4.21, 15.16], [0.0, 1.39, 15.18], [-9.85, 2.79, 15.15], [-9.85, -0.0, 15.21], [-9.83, 1.45, 17.14], [-9.9, 4.12, 17.14], [0.0, -0.02, 17.19], [-0.01, 2.83, 17.01], [-6.43, 4.19, 33.1], [-3.48, 4.19, 32.35], [-4.95, 2.78, 30.17], [-4.95, 5.57, 30.16], [-6.43, 4.19, 27.93], [-3.47, 4.19, 27.26], [-6.43, 4.18, 25.0], [-3.47, 4.18, 24.33], [-4.97, 2.78, 22.12], [-4.98, 5.56, 22.11], [-6.41, 4.13, 19.84], [-3.43, 4.2, 19.21], [-0.52, 4.19, 33.1], [-9.39, 4.19, 32.35], [-10.87, 2.78, 30.17], [-10.86, 5.57, 30.16], [-0.51, 4.19, 27.93], [-9.38, 4.19, 27.26], [-0.52, 4.18, 25.0], [-9.39, 4.18, 24.33], [-10.84, 2.79, 22.12], [-10.83, 0.02, 22.11], [-0.47, 4.17, 19.9], [-9.3, 4.26, 19.36], [-9.39, 1.4, 33.1], [-6.43, 1.4, 32.35], [-7.91, 5.56, 30.17], [-7.91, 2.78, 30.16], [-9.38, 1.4, 27.93], [-6.43, 1.4, 27.26], [-9.38, 1.4, 25.0], [-6.43, 1.39, 24.33], [-7.91, 5.58, 22.1], [-7.91, 2.79, 22.11], [-9.42, 1.46, 19.82], [-6.52, 1.32, 19.35], [-3.48, 1.4, 33.1], [-0.52, 1.4, 32.35], [-2.0, 5.56, 30.17], [-2.0, 2.78, 30.16], [-3.47, 1.4, 27.93], [-0.52, 1.4, 27.26], [-3.47, 1.4, 25.0], [-0.52, 1.39, 24.33], [-2.0, 5.57, 22.1], [-2.0, 2.79, 22.11], [-3.52, 1.41, 19.9], [-0.56, 1.38, 19.22]], "largest_force_eV_per_A": 0.174}, "notes_on_the_results": {"warnings": ["Relaxation hadn't settled in the joined cell (0.17 eV/Å)."]}, "run_times": ["structure search with the learned potential PET-MAD and D3 (120 atoms): 134 s on 16 vCPUs (AMD EPYC).", "r²SCAN+rVV10 relaxation of a slab in our DFT code, 4 runs (48 to 120 atoms): 337 to 14,348 s each on 16 vCPUs (AMD EPYC, Intel Xeon).", "r²SCAN+rVV10 single point of a slab in our DFT code (120 atoms): 3,620 s on 60 vCPUs (AMD EPYC).", "r²SCAN+rVV10 relaxation of a slab in our DFT code (72 atoms): 290 s on 16 vCPUs (AMD EPYC).", "r²SCAN+rVV10 single point of a slab in our DFT code (72 atoms): 56 s on 16 vCPUs (AMD EPYC).", "r²SCAN+rVV10 single point of a slab in our DFT code (48 atoms): 470 s on 16 vCPUs (Intel Xeon)."]}